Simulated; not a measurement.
{"formula": "Sn4As3", "space_group": "R-3m", "property": "relaxed structure and ground state", "method": {"name": "SCAN", "program": "VASP 6.6.1", "in_general": "The crystal is relaxed with density functional theory in VASP, a plane-wave PAW code, using SCAN, a meta-GGA functional, with spin. DFT starts from a learned potential's guess (PET-MAD or PET-OMat) where that lies near the starting structure, and from the starting structure too where the guess goes far. A few collinear magnetic orders are tried wherever a moment survives, and the relaxation keeps the starting symmetry unless such an order lowers it. All this is at 0 K, for perfectly ordered crystals, without zero-point energy, spin–orbit coupling, a Hubbard U or long-range dispersion forces. VASP gives the energies, forces and stresses, and our own optimiser moves the atoms and the cell, with the stress corrected for the finite cutoff."}, "values": {"volume_Å3_per_atom": 25.14, "density_g_per_cm3": 6.6, "formation_energy_eV_per_atom": -0.025, "band_gap_eV": 0.0, "magnetic_order": "none"}, "structure": {"cell": {"a": 4.102, "c": 36.229}, "sites": [["Sn", "6c", 0, 0, 0.1357], ["Sn", "6c", 0, 0, 0.289], ["As", "3a", 0, 0, 0], ["As", "6c", 0, 0, 0.43]], "relaxed_in": "SCAN", "starting_structure": "a calculated one from the Materials Project", "before_relaxation": {"space_group": "R-3m", "cell": {"a": 4.113, "c": 36.492}, "sites": [["Sn", "6c", 0, 0, 0.1352], ["Sn", "6c", 0, 0, 0.2891], ["As", "3a", 0, 0, 0], ["As", "6c", 0, 0, 0.43]]}}, "measured": ["Measured at an unlisted temperature: a = 4.083 Å and c = 36.002 Å (Philosophical Magazine, Serie 7 20, 913, 1935; COD 1010003). Cells that old were often given in kX units, and so may be 0.2% too short. The relaxed volume is 1.6% larger. Only the cell is compared, since that entry's coordinates are uncertain."], "notes_on_the_results": {"notes": ["Relaxed Sn₄As₃: space group R-3m, 7 atoms in the primitive cell, 25.14 Å³ per atom, 6.60 g/cm³", "Neighbours: Sn1 has 3 As at 2.76 Å and 3 Sn at 3.26 Å. Sn2 has 6 As (3 at 2.86 and 3 at 3.03 Å) [SnAs₆ octahedron, angles 85 to 92°]. As1 has 6 Sn at 2.86 Å. As2 has 6 Sn (3 at 2.76 and 3 at 3.03 Å).", "Formation energy: −0.025 eV per atom, from grey Sn (space group Fd-3m) and grey As (space group R-3m).", "Magnetism: no moments survive from a start with parallel spins.", "Band gap (SCAN): none, so it is a metal. The density of states at the Fermi level, averaged over about 0.1 eV, is 0.25 per eV per atom."]}, "run_times": {"this_calculation": ["The learned potential PET-MAD, first guess at the structure, which DFT may not use (7 atoms): 8 s on 4 vCPUs (AMD EPYC).", "VASP, SCAN single point (7 atoms, 49 k-points, spin-polarised, light settings): 7.6 min on 4 vCPUs (AMD EPYC).", "The learned potential PET-OMat, finite-difference Hessian to precondition DFT's relaxation, 2 runs (7 atoms): 12 to 13 s each on 4 vCPUs.", "VASP, SCAN relaxation, 2 runs (7 atoms): 52 min (338 k-points, 6 steps) and 67 min (98 k-points, 9 steps) on 16 vCPUs.", "VASP, SCAN single point with band energies (7 atoms, 338 k-points, bands at 88 k-points): 21 min on 16 vCPUs (AMD EPYC).", "Together these used 38 vCPU-hours."]}}